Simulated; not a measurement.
{"property": "adsorption energy", "adsorbate": "BCl3", "adsorbate_name": "boron trichloride", "adsorbate_formula": "BCl3", "surface": "bare cubic TaN(100), distorted", "series": ["Adsorption of chlorinating gases on bare cubic TaN(100), distorted, changing the gas", "Adsorption of compounds of B on bare cubic TaN(100), distorted, changing the ligands", "Adsorption of the compounds MCl3 on bare cubic TaN(100), distorted, changing the central atom M", "Adsorption of BCl3 on the bare (100) faces of cubic nitrides and carbides, changing the compound"], "definition": "The energy of the slab with one adsorbate, less those of the relaxed clean slab and the free adsorbate, so that a negative one means binding. It has no zero-point, thermal or spin–orbit term.", "method": "Plane-wave PAW DFT, with a dipole correction and Gaussian smearing of 0.2 eV, extrapolated to none. r²SCAN+rVV10 relaxed the slabs at a cutoff of 570 eV with a Γ-centred 3×3 mesh. rev-vdW-DF2 and vdW-DF2 each relaxed the lowest structure and its references again, with no search of its own (so a looser form may be lower in it) and with the slab scaled to its own lattice, at 510 eV (570 for vdW-DF2). The free adsorbate is in a box, at Γ with 0.01 eV of smearing. The DFT code's cutoffs are the middle of a smooth edge, and its single points have its search for lower electronic states. The slab's runs have no spin.", "slab": "The slab was cut from the bulk crystal, with 3 atomic layers. The lowest is held at the bulk's places. The best arrangements from annealing with the learned potential PET-MAD-S were at most 0.01 eV lower in DFT. Its cell has 48 Ta and 48 N, and one adsorbate on one side, which is 0.65 per nm².", "search": "The learned potential PET-MAD with D3 and another learned potential proposed poses from 208 starts and 48 further moves. DFT took a few steps in 7 trials, and went on to relax 4. The search was for the whole molecule, and didn't look for its reactions, whose products may lie much lower. Starts were put in contact, so a barrier may lie between the gas and a structure here.", "known_errors": "Against 5 measured energies of small molecules on RuO₂, IrO₂ and TiN, r²SCAN+rVV10 failed our check. It missed them by 0.47 eV on average (41% of their mean), mostly binding too strongly. The other methods' errors in the energies were 31% in rev-vdW-DF2, 17% in vdW-DF2 and 36% in RPBE. None of those adsorbates had B or Cl. Against the RPA on its own structures, on Cu, Ru, Mo and TiN, r²SCAN+rVV10 bound molecules more strongly by 0.42 eV on average (44%, in 38 cases), and atoms and radicals by 0.45 eV (12%, in 17). rev-vdW-DF2 did so by 21% and 13%. In 70 random cases, two searches that were at least as thorough as this one differed by over 0.05 eV in five (by up to 1.2 eV, or about 50%), and in a sixth only one of them found a minimum with the molecule whole. So a lower structure is missed in a few per cent or more. In 25 cases, 1.3 to 2 times the area moved the energy by 0.02 eV on average (1%), and 0.19 at most. On ten metallic faces two more held layers moved CO's and O's energies by 0.06 eV on average (2%), and by 0.13 at most. ", "notes": ["Real cubic TaN has vacancies. This perfect, thin slab distorts, which lifts one top N in four and lowers the energy by about 0.17 eV for each top Ta. That pattern is this cell's, not a measured one, and an adsorbate can change it.", "The energies here count from a higher, metastable form."], "doubts": ["Some of these results are doubtful; see the notes after them."], "adsorption_energy_eV": {"r²SCAN+rVV10": -3.15, "rev-vdW-DF2": -2.59, "vdW-DF2": -2.32}, "agreement": "The 3 functionals agree on the sign. They span 0.83 eV, or 26% of r²SCAN+rVV10's value.", "in_r²SCAN+rVV10": {"geometry": {"about": "A bond here is a distance within 0.4 Å of the sum of two covalent radii, or 0.3 Å with H.", "binding": "2 of its Cl are each bonded to 1 Ta of the surface; its B is bonded to 1 N of the surface. Within the slab 1 Ta–N bond opened.", "bonds_to_the_surface": {"adsorbate Cl (which had bonds to 1 B) to surface Ta (which had 5 N among its neighbours)": {"ang": [2.6, 2.6], "bond_index_ICOBI": [0.38, 0.38]}, "adsorbate B (which had bonds to 3 Cl) to surface N (which had bonds to 5 Ta)": {"ang": [1.48], "bond_index_ICOBI": [1.01]}}, "height_of_its_lowest_B_over_the_outermost_N_ang": 2.06, "its_most_changed_bonds_free_and_adsorbed_ang": {"B–Cl": [[1.739, 1.959], [1.739, 1.959], [1.739, 1.811]]}, "angles_free_and_adsorbed_deg": {"at its bonded B": [[120.0, 120.0, 120.0], [104.0, 111.1, 111.1]]}, "largest_move_in_the_slab_but_for_H_ang": {"N": 0.78}, "shortest_distance_to_its_periodic_images_ang": 9.32}, "parts_of_the_energy_eV": {"straining_the_slab": 0.36, "straining_the_adsorbate": 2.12, "joining_the_two_in_those_shapes": -5.63}, "rVV10's_term_within_the_whole_eV": -0.46, "bader_charges_e": {"net_on_the_adsorbate's_atoms": 0.02, "at_its_closest_bonds_before_and_after": {"adsorbate Cl (which had bonds to 1 B)": [-0.71, -0.67], "surface Ta (which had 5 N among its neighbours)": [1.81, 1.77], "adsorbate B (which had bonds to 3 Cl)": [2.12, 2.11], "surface N (which had bonds to 5 Ta)": [-1.77, -1.94]}}, "dipole_of_the_free_adsorbate_debye": 0.0, "work_function_clean_and_covered_eV": [3.35, 3.75], "d_band_centre_of_the_clean_site_from_the_fermi_level_eV": {"Ta": 0.54}, "vibrations": {"about": "Harmonic and unscaled. The slab is fixed but for atoms bonded to the adsorbate (unless 6.5 or more times as heavy as their partner), so some modes are partly the slab's. The zero-point change is with all of it fixed. The adsorbed list has only modes with over 12% of their kinetic energy on the adsorbate. Modes against the surface are rough, and those under 100 cm⁻¹ aren't listed.", "free_per_cm": [956, 953, 471, 455, 254, 254], "adsorbed_per_cm": [1048, 719, 573, 545, 483, 438, 306, 241, 230, 217, 207, 160, 147, 120, 109], "change_of_zero_point_energy_on_adsorption_eV": 0.02}, "other_relaxed_structures": [{"binding": "2 of its Cl are each bonded to 1 Ta of the surface; its B is bonded to 1 N of the surface.", "closest_bonds": ["adsorbate Cl (which had bonds to 1 B) to surface Ta (which had 5 N among its neighbours), 2.60 Å", "adsorbate Cl (which had bonds to 1 B) to surface Ta (which had 5 N among its neighbours), 2.60 Å"], "energy_from_the_same_zero_eV": -3.05}], "structure": {"about": "In Å, from the slab's nearest atom, with z along the outward normal.", "cell_ang": [[12.409, 0.0, 0.0], [0.0, 12.409, 0.0], [0.0, 0.0, 26.0]], "adsorbate": ["B 0.32 0.00 1.44", "Cl 1.49 -1.54 1.73", "Cl 1.49 1.54 1.73", "Cl -1.06 0.00 2.61"], "nearest_atoms_of_the_slab": ["N 0.00 0.00 0.00", "Ta 1.51 1.48 -0.87", "Ta 1.51 -1.48 -0.87", "Ta -1.39 1.47 -0.93", "Ta -1.39 -1.47 -0.93", "N 0.02 -3.19 -0.76", "N 0.02 3.19 -0.76", "N 3.17 3.04 -0.78", "N 3.17 -3.04 -0.78", "N 3.22 0.00 -0.78", "N -3.02 0.00 -0.72", "Ta 0.10 0.00 -2.98"]}}, "as_the_other_functionals_relaxed_it": {"rev-vdW-DF2": {"lattice_longer_by_percent": 0.4, "bond_from_its_Cl_to_Ta_ang": 2.6}, "vdW-DF2": {"lattice_longer_by_percent": 2.9, "binding": "Its B is bonded to 1 N of the surface; 2 of its Cl are each bonded to 1 Ta of the surface.", "bond_from_its_B_to_N_ang": 1.48, "clean_slab's_largest_move_from_r²SCAN+rVV10's_scaled_one_ang": 0.6, "note": "Relaxed again without the adsorbate, its slab ended 0.06 eV below its first form in this functional, and its energies count from that lower one."}}, "orbital_levels_from_the_vacuum_eV": {"about": "An empty level within 1.2 eV of the vacuum is left out.", "r²SCAN+rVV10": {"free_adsorbate": {"highest_filled": -8.0, "lowest_empty": -2.4}}}, "notes_on_the_results": {"doubts": ["An atom of the slab more than 5 Å from the adsorbate moved by 0.6 Å, so the value may depend on the size of the cell."]}, "runs_below": "They are those on the slab with its adsorbate, and any that ran out of memory. The references' had like inputs, and are left out with their warnings. The first steps were stopped after six on purpose, which the DFT code can call a failure.", "run_times": ["run in the DFT code that needed more memory, 15 runs: 126 to 527 s each on 8 vCPUs (AMD EPYC).", "relaxations with a learned potential, and not DFT (100 atoms): 17 s on one shared H100.", "search for poses with the learned potential PET-MAD-S 1.6.0 and D3 (100 atoms): 1,247 s on 16 vCPUs (AMD EPYC).", "r²SCAN+rVV10 first steps from several poses in the DFT code, 2 runs (100 atoms): 1,566 to 2,054 s each on 16 vCPUs (AMD EPYC).", "r²SCAN+rVV10 relaxation, 4 runs (100 atoms): 411 to 1,871 s each on 16 vCPUs (AMD EPYC).", "r²SCAN+rVV10 forces at displaced structures, for vibrations, in the DFT code (100 atoms): 9,245 s on 16 vCPUs (AMD EPYC).", "r²SCAN+rVV10 single point, 2 runs (100 atoms): 490 to 1,725 s each on 16 vCPUs (Intel Xeon).", "rev-vdW-DF2 relaxation (100 atoms): 569 s on 16 vCPUs (AMD EPYC).", "rev-vdW-DF2 single point (100 atoms): 154 s on 16 vCPUs (AMD EPYC).", "vdW-DF2 relaxation (100 atoms): 692 s on 16 vCPUs (AMD EPYC).", "vdW-DF2 single point (100 atoms): 173 s on 16 vCPUs (AMD EPYC)."]}